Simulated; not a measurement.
{"formula": "Na3Mn2ZrTe6", "space_group": "C2/m", "property": "magnetic ground state among collinear orders", "method": {"name": "r²SCAN+rVV10", "program": "dft", "known_error": "On metals of V to Ni other than oxides and halides in our tests, it told rightly whether a magnet has a net moment or is an antiferromagnet in 82 of 96, made strong magnets' net moments 14% too large on average, and gave moments to 13 of 22 that have no magnetic order. Its competing phases and elements may have used any of our builds. Put on one zero, their energies agreed within 0.13 meV per atom in nine of ten, but about one magnetic run in fifty ended in another state."}, "notes": ["The moments are spins alone, and a site's is that within a sphere whose radius is about 0.4 of its atom's shortest bond.", "A label such as Te1 counts that element's sites, in the structure's order.", "The values with spin–orbit coupling rest on a further run, with no atom moved and the spins started along c. All the others leave it out.", "The polarisation is averaged over about 0.1 eV.", "r²SCAN+rVV10 can give a metal moments that are too large, or that the real one lacks, and can choose the wrong order."], "caution": "Some of these results are doubtful; see the notes after them.", "structure": {"cell": {"a": 7.174, "b": 12.477, "c": 7.8, "beta": 107.82}, "sites": [["Na", "2a", 0, 0, 0], ["Na", "4g", 0, 0.3347, 0], ["Mn", "4h", 0, 0.1666, 0.5], ["Zr", "2d", 0, 0.5, 0.5], ["Te", "4i", 0.2359, 0, 0.7179], ["Te", "8j", 0.242, 0.3315, 0.7174]], "relaxed_in": "r²SCAN+rVV10", "starting_structure": "a calculated one from the Alexandria database"}, "values": {"magnetic_order": "ferromagnetic", "kind_of_order_is_decided_in_this_method": true, "net_moment_μB_per_formula_unit": 9.0, "magnetisation_T": 0.32, "site_moments_μB": {"Mn": 4.33, "Zr": 0.11, "Te1": -0.03, "Te2": -0.03}, "spin_polarisation_at_fermi_level_percent": 99, "whole_band_gap_of_the_insulating_spin_eV": 0.87, "with_spin_orbit": {"sizes_of_spin_moments_μB": {"Mn": 4.34}, "net_spin_moment_μB_per_formula_unit": 9.15}, "without_it_on_the_same_k_points": {"sizes_of_spin_moments_μB": {"Mn": 4.33}, "net_spin_moment_μB_per_formula_unit": 9.0}, "list_of_orders": [{"order": "parallel spins", "energy_meV_per_magnetic_atom": 0}, {"order": "spins opposed in none of the Mn–Mn pairs at 4.15 Å, none at 7.17 Å and half at 7.80 Å", "energy_meV_per_magnetic_atom": 4.9}, {"order": "spins opposed in none of the Mn–Mn pairs at 4.15 Å, none at 7.17 Å and all at 7.80 Å", "energy_meV_per_magnetic_atom": 9.4}, {"order": "spins opposed in 2/3 of the Mn–Mn pairs at 4.15 Å, none at 7.17 Å and all at 7.80 Å", "energy_meV_per_magnetic_atom": 22}, {"order": "spins opposed in all of the Mn–Mn pairs at 4.15 Å, none at 7.17 Å and all at 7.80 Å", "energy_meV_per_magnetic_atom": 67}]}, "ground_state": {"method": "r²SCAN+rVV10", "program": "dft", "energy_above_hull_meV_per_atom": 26}, "notes_on_the_results": {"notes": ["By their coarse meshes of k-points, the list's energies can be several meV off.", "This is the lowest state found from 13 collinear starts. The list's distances and energies, per Mn, are from rougher runs with fewer k-points, on the structure relaxed from parallel spins. With the full k-points, and relaxed only where that promised a gain, the best other state of short period (spins opposed in none of the pairs at 4.15 Å, none at 7.17 Å and all at 7.80 Å) lies 7.7 meV per Mn higher. An order that turns over less often, as with two layers up and two down, or unevenly, as with one spin in four, lies closer to parallel spins, at +4.4 meV per Mn with the full k-points, but isn't counted as the best other state. The list leaves out further states, from +26 up.", "The ground state's Fermi level lies about 0.4 eV below a gap of about 0.4 eV, with 1 hole between them for every 12 atoms. It is a half-metal, with its gap in the minority spin."]}}